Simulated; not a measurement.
{"series": "Ions by the loss of H from InH₃₋ₙBrₙ, in the gas", "what_changes": "the number of H ligands that Br replaces, n", "about": "These values are gathered from the members' own records, and the series may have further members that aren't given here. A pair of members is compared in the methods that have both. The methods disagree on it if two put it in opposite orders, each by more than any stated margin, and it's otherwise too close to tell if one is within that margin. Signs are counted likewise. A percentage is null where the mean size is within the margin. Agreement between methods doesn't show that they're right.", "quantities": [{"quantity": "the threshold at 0 K of dissociative attachment, with the electron on what is lost, in eV", "methods_and_checks": ["A threshold is the least energy that an electron has to bring for the parts at rest, with no barrier or resonance calculated, and a negative one means that the step gives out energy. Single points in PySCF, in a triple-zeta basis with diffuse functions (quadruple zeta for CCSD(T)), on ωB97X-D3(BJ) structures, with a shared spin–orbit shift and, unless the value is vertical, zero-point energy. A member may never have been made. Each ion has the lowest form that any start reached. Other isomers weren't searched for, and may lie lower. Thresholds of attachment aren't checked against measurements."], "members": [{"member": "e⁻ + InH3 → InH2 + H⁻", "ωB97M-V": 2.3, "PBE0-D3(BJ)": 2.33, "r²SCAN-D4": 2.25, "B2GP-PLYP-D3(BJ)": 2.44, "CCSD(T)": 2.32}, {"member": "e⁻ + InH2Br → InHBr + H⁻", "ωB97M-V": 2.18, "PBE0-D3(BJ)": 2.18, "r²SCAN-D4": 2.09, "B2GP-PLYP-D3(BJ)": 2.28, "CCSD(T)": 2.19}, {"member": "e⁻ + InHBr2 → InBr2 + H⁻", "ωB97M-V": 2.05, "PBE0-D3(BJ)": 2.05, "r²SCAN-D4": 1.98, "B2GP-PLYP-D3(BJ)": 2.14, "CCSD(T)": 2.08}], "agreement": {"margin": 0.05, "all methods": {"on_each_member's_sign": {"agree": 3, "disagree": 0}, "on_each_pair's_order": {"agree": 3, "disagree": 0}}, "PBE0-D3(BJ) against ωB97M-V": {"on_each_member's_sign": {"agree": 3, "disagree": 0}, "on_each_pair's_order": {"agree": 3, "disagree": 0}, "mean_difference": 0.01, "mean_absolute_difference_as_percent_of_the_mean_size": 0.5, "mean_absolute_difference_in_changes_between_members_as_percent_of_their_mean_size": 12.0}, "r²SCAN-D4 against ωB97M-V": {"on_each_member's_sign": {"agree": 3, "disagree": 0}, "on_each_pair's_order": {"agree": 3, "disagree": 0}, "mean_difference": -0.07, "mean_absolute_difference_as_percent_of_the_mean_size": 3.2, "mean_absolute_difference_in_changes_between_members_as_percent_of_their_mean_size": 16.0}, "B2GP-PLYP-D3(BJ) against ωB97M-V": {"on_each_member's_sign": {"agree": 3, "disagree": 0}, "on_each_pair's_order": {"agree": 3, "disagree": 0}, "mean_difference": 0.11, "mean_absolute_difference_as_percent_of_the_mean_size": 5.1, "mean_absolute_difference_in_changes_between_members_as_percent_of_their_mean_size": 20.0}, "CCSD(T) against ωB97M-V": {"on_each_member's_sign": {"agree": 3, "disagree": 0}, "on_each_pair's_order": {"agree": 3, "disagree": 0}, "mean_difference": 0.02, "mean_absolute_difference_as_percent_of_the_mean_size": 0.9, "mean_absolute_difference_in_changes_between_members_as_percent_of_their_mean_size": 8.0}}}, {"quantity": "the threshold at 0 K of dissociative ionisation, in eV", "methods_and_checks": ["A threshold is the least energy that an electron has to bring for the parts at rest, with no barrier or resonance calculated, and a negative one means that the step gives out energy. Single points in PySCF, in a triple-zeta basis with diffuse functions (quadruple zeta for CCSD(T)), on ωB97X-D3(BJ) structures, with a shared spin–orbit shift and, unless the value is vertical, zero-point energy. A member may never have been made. Each ion has the lowest form that any start reached. Other isomers weren't searched for, and may lie lower. The check that follows covers only the members that are marked as within it. On 16 measured thresholds of dissociative ionisation (of halomethanes, three hydrides and three carbonyls), ωB97M-V is off by a mean of 0.25 eV (2.1%), which passes the limit of 3% that was set beforehand, as do its trends."], "members": [{"member": "e⁻ + InH3 → InH2⁺ + H + 2 e⁻", "ωB97M-V": 9.72, "PBE0-D3(BJ)": 9.62, "r²SCAN-D4": 9.72, "B2GP-PLYP-D3(BJ)": 9.6, "CCSD(T)": 9.72}, {"member": "e⁻ + InH2Br → InHBr⁺ + H + 2 e⁻", "ωB97M-V": 10.17, "PBE0-D3(BJ)": 10.04, "r²SCAN-D4": 10.14, "B2GP-PLYP-D3(BJ)": 10.03, "CCSD(T)": 10.17}, {"member": "e⁻ + InHBr2 → InBr2⁺ + H + 2 e⁻", "ωB97M-V": 10.61, "PBE0-D3(BJ)": 10.47, "r²SCAN-D4": 10.58, "B2GP-PLYP-D3(BJ)": 10.45, "CCSD(T)": 10.61}], "agreement": {"margin": 0.05, "all methods": {"on_each_member's_sign": {"agree": 3, "disagree": 0}, "on_each_pair's_order": {"agree": 3, "disagree": 0}}, "PBE0-D3(BJ) against ωB97M-V": {"on_each_member's_sign": {"agree": 3, "disagree": 0}, "on_each_pair's_order": {"agree": 3, "disagree": 0}, "mean_difference": -0.123, "mean_absolute_difference_as_percent_of_the_mean_size": 1.2, "mean_absolute_difference_in_changes_between_members_as_percent_of_their_mean_size": 4.5}, "r²SCAN-D4 against ωB97M-V": {"on_each_member's_sign": {"agree": 3, "disagree": 0}, "on_each_pair's_order": {"agree": 3, "disagree": 0}, "mean_difference": -0.02, "mean_absolute_difference_as_percent_of_the_mean_size": 0.2, "mean_absolute_difference_in_changes_between_members_as_percent_of_their_mean_size": 3.4}, "B2GP-PLYP-D3(BJ) against ωB97M-V": {"on_each_member's_sign": {"agree": 3, "disagree": 0}, "on_each_pair's_order": {"agree": 3, "disagree": 0}, "mean_difference": -0.14, "mean_absolute_difference_as_percent_of_the_mean_size": 1.4, "mean_absolute_difference_in_changes_between_members_as_percent_of_their_mean_size": 4.5}, "CCSD(T) against ωB97M-V": {"on_each_member's_sign": {"agree": 3, "disagree": 0}, "on_each_pair's_order": {"agree": 3, "disagree": 0}, "mean_difference": 0.0, "mean_absolute_difference_as_percent_of_the_mean_size": 0.0, "mean_absolute_difference_in_changes_between_members_as_percent_of_their_mean_size": 0.0}}}, {"quantity": "the threshold at 0 K of dissociative attachment, with the electron on what remains, in eV", "methods_and_checks": ["A threshold is the least energy that an electron has to bring for the parts at rest, with no barrier or resonance calculated, and a negative one means that the step gives out energy. Single points in PySCF, in a triple-zeta basis with diffuse functions (quadruple zeta for CCSD(T)), on ωB97X-D3(BJ) structures, with a shared spin–orbit shift and, unless the value is vertical, zero-point energy. A member may never have been made. Each ion has the lowest form that any start reached. Other isomers weren't searched for, and may lie lower. Thresholds of attachment aren't checked against measurements."], "members": [{"member": "e⁻ + InH3 → InH2⁻ + H", "ωB97M-V": 1.71, "PBE0-D3(BJ)": 1.59, "r²SCAN-D4": 1.62, "B2GP-PLYP-D3(BJ)": 1.63, "CCSD(T)": 1.63}, {"member": "e⁻ + InH2Br → InHBr⁻ + H", "ωB97M-V": 0.69, "PBE0-D3(BJ)": 0.6, "r²SCAN-D4": 0.64, "B2GP-PLYP-D3(BJ)": 0.57, "CCSD(T)": 0.62}, {"member": "e⁻ + InHBr2 → InBr2⁻ + H", "ωB97M-V": -0.49, "PBE0-D3(BJ)": -0.57, "r²SCAN-D4": -0.54, "B2GP-PLYP-D3(BJ)": -0.68, "CCSD(T)": -0.57}], "agreement": {"margin": 0.05, "all methods": {"on_each_member's_sign": {"agree": 3, "disagree": 0}, "on_each_pair's_order": {"agree": 3, "disagree": 0}}, "PBE0-D3(BJ) against ωB97M-V": {"on_each_member's_sign": {"agree": 3, "disagree": 0}, "on_each_pair's_order": {"agree": 3, "disagree": 0}, "mean_difference": -0.0967, "mean_absolute_difference_as_percent_of_the_mean_size": 10.0, "mean_absolute_difference_in_changes_between_members_as_percent_of_their_mean_size": 1.8}, "r²SCAN-D4 against ωB97M-V": {"on_each_member's_sign": {"agree": 3, "disagree": 0}, "on_each_pair's_order": {"agree": 3, "disagree": 0}, "mean_difference": -0.0633, "mean_absolute_difference_as_percent_of_the_mean_size": 6.6, "mean_absolute_difference_in_changes_between_members_as_percent_of_their_mean_size": 1.8}, "B2GP-PLYP-D3(BJ) against ωB97M-V": {"on_each_member's_sign": {"agree": 3, "disagree": 0}, "on_each_pair's_order": {"agree": 3, "disagree": 0}, "mean_difference": -0.13, "mean_absolute_difference_as_percent_of_the_mean_size": 13.5, "mean_absolute_difference_in_changes_between_members_as_percent_of_their_mean_size": 5.0}, "CCSD(T) against ωB97M-V": {"on_each_member's_sign": {"agree": 3, "disagree": 0}, "on_each_pair's_order": {"agree": 3, "disagree": 0}, "mean_difference": -0.0767, "mean_absolute_difference_as_percent_of_the_mean_size": 8.0, "mean_absolute_difference_in_changes_between_members_as_percent_of_their_mean_size": 0.5}}}]}